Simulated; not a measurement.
{"formula": "Cu3Al", "space_group": "Fm-3m", "property": "dilute substitutional solute", "of": {"solute": "Mn"}, "method": {"name": "r²SCAN supercell, relaxed in a fixed cell and corrected for its strain", "program": "dft", "known_error": "In pure non-magnetic metals, plain r²SCAN missed 22 measured heats of solution by 0.13 eV on average and up to 0.5, 32 changes of volume by 0.6 Å³ and up to 3.8, with transition metals' the worst, and 18 bindings with a vacancy by 0.07 eV and up to 0.2, and all three heats at saturation were 0.3 to 0.7 eV too high; no compound was checked."}, "notes": ["One atom of Mn took the place of one of Cu or Al in a supercell of 64 atoms that repeats every 10.0 Å, and the atoms were relaxed in the fixed cell. Each of three unlike sites was calculated.", "No site between the atoms was calculated. Each relaxation kept its starting symmetry, so a lower form with less would have been missed. Zero-point motion and the entropy of vibrations are left out.", "An element's sites are numbered in the order in which the structure lists them.", "The remaining notes are on the crystal's structure and ground state.", "A real form can lie above another if it is made at high pressure or temperature. DFT can also misrank two forms, as r²SCAN puts rutile above anatase, and hcp Co above bcc."], "values": {"replaces": "Cu", "site": ["Cu", "4a", 0, 0, 0], "heat_of_solution_from_its_element_eV": -0.02, "chemical_potential_of_the_replaced_atom_for_that_heat_from_its_element_eV": -0.06, "heat_of_solution_at_saturation_eV": 0.17, "change_of_volume_Å3_per_solute_atom": 3.5, "solute_moment_μB": 3.7}, "structure": {"cell": {"a": 5.782}, "sites": [["Cu", "4a", 0, 0, 0], ["Cu", "8c", 0.25, 0.25, 0.25], ["Al", "4b", 0.5, 0.5, 0.5]], "relaxed_in": "r²SCAN", "starting_structure": "a calculated one from the Materials Project"}, "ground_state": {"method": "r²SCAN", "program": "dft", "energy_above_hull_meV_per_atom": 17, "magnetic_order": "none"}, "notes_on_the_results": {"notes": ["Its heat of solution on Cu1 is −0.02 eV, counted from antiferromagnetic δ-Mn (space group Im-3m, lower in r²SCAN than its usual form). That is for the growth of the host that favours the solute most, with a chemical potential, counted from the element at 0 K, of −0.06 eV for Cu, in equilibrium with solid Cu₉Al₄ from the Materials Project. It would be 0.24 eV on Al and 0.26 eV on Cu2, in the growth that favours each. At saturation the heat on Cu1 is 0.17 eV, with chemical potentials, counted from the elements at 0 K, of −0.19 eV for Mn and −0.06 eV for Cu, in equilibrium with solid Cu₉Al₄ from the Materials Project and solid Mn₂Cu₃Al from the Materials Project. The higher that is, the less dissolves.", "Relaxing moves the nearest atoms: 8 Cu by 0.03 Å outwards on average; 6 Al by under 0.01 Å on average. By the cell's stress and the host's bulk modulus, each atom of Mn would swell the crystal by 3.5 Å³, or 29% of a mean atom's volume. The Mn has a moment of 3.66 μB. A real solute's may fluctuate or be screened, which this calculation can't show, and its size and heat depend on it. The cell has a net moment of 3.86 μB, along the solute's.", "The remaining notes are on the crystal's structure and ground state.", "The crystal lies 17 meV per atom above another structure of this formula, one from the Materials Project in space group Pmmn."]}, "run_times": {"this_property": ["Choice of a supercell: 2 s on 16 vCPUs (Intel Xeon).", "r²SCAN single point, 3 runs (4 atoms, 3,456 k-points): 6 to 9 s each on 4 vCPUs (Intel Xeon), summing to 22 s.", "r²SCAN single point, 6 runs (64 atoms, spin-polarised): from 28 s (3×3×3 k-mesh) to 3.4 min (6×6×6 k-mesh) on 16 vCPUs (AMD EPYC), summing to 8.7 min.", "r²SCAN relaxation in a fixed cell, 9 runs (64 atoms, 3×3×3 k-mesh): from 17 s (2 steps) to 68 s (spin-polarised, 4 steps) on 16 vCPUs (AMD EPYC), summing to 5.7 min.", "Together these used 3.9 vCPU-hours.", "Its runs, timed or not, include those on the perfect crystal, but not any shared ones behind its elements' energies and its competing phases."]}}